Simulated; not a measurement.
{"formula": "BaSe3", "space_group": "P-42_1m", "property": "Raman spectrum", "method": {"name": "harmonic modes at Γ, from force constants by displacements in r²SCAN+rVV10, and Born charges and Raman tensors by perturbation theory in r²SCAN, with Placzek's formula for a powder's areas at 532 nm and 300 K, off resonance", "program": "The DFT code, with our own scripts for the modes, their symmetries and their areas", "known_error": "In our tests on 40 insulators, half of 110 measured Raman lines were met within 1.4%, and nine in ten within 7%; the line of largest area was the one that is measured strongest in 8 of 10 crystals (whose spectra we took from memory), and no efficiency was set against a measured one."}, "notes": ["Strongest means of largest area. Widths aren't calculated, and a narrow line may stand taller.", "Only a few kinds of bond are examined in naming a mode's motion, so it may also stretch others.", "Polar modes are given at their transverse frequencies, with only the Raman area that is scattered within about 15 cm⁻¹ of those. Their longitudinal and oblique waves scatter at other frequencies, and are left out of the lines, the total and the shares.", "The remaining notes are on the crystal's structure and ground state.", "The gap in r²SCAN+rVV10 is typically 20 to 30% too narrow, by our tests."], "caution": "Some of these results are doubtful; see the notes after them.", "structure": {"cell": {"a": 7.297, "c": 4.233}, "sites": [["Ba", "2a", 0, 0, 0], ["Se", "2c", 0, 0.5, 0.1713], ["Se", "4e", 0.1917, 0.6917, 0.4848]], "relaxed_in": "r²SCAN+rVV10", "starting_structure": "a measured one from the Crystallography Open Database"}, "values": {"lines_allowed_by_symmetry": 14, "strongest_line_cm-1": 239, "strongest_line_percent_of_area": 44, "strongest_line_efficiency_1e-9_per_cm_per_sr": 8800, "total_efficiency_1e-9_per_cm_per_sr": 20000, "lines": [{"frequency_cm-1": 63, "symmetry": "A1", "area_percent_of_strongest": 26, "kinetic_energy_and_motion": "Se 100%; shifts Se₃ groups"}, {"frequency_cm-1": 63, "symmetry": "E", "area_percent_of_strongest": "<1", "kinetic_energy_and_motion": "Se 57%, Ba 43%; shifts Se₃ groups"}, {"frequency_cm-1": 73, "symmetry": "B1", "area_percent_of_strongest": "<1", "kinetic_energy_and_motion": "Ba 96%"}, {"frequency_cm-1": 80, "symmetry": "E", "area_percent_of_strongest": "<1", "kinetic_energy_and_motion": "Ba 84%, Se 16%"}, {"frequency_cm-1": 90, "symmetry": "B2", "area_percent_of_strongest": "<1", "kinetic_energy_and_motion": "Ba 56%, Se 44%"}, {"frequency_cm-1": 94, "symmetry": "E", "area_percent_of_strongest": 1, "kinetic_energy_and_motion": "Se 92%; turns Se₃ groups"}, {"frequency_cm-1": 107, "symmetry": "E", "area_percent_of_strongest": 2, "kinetic_energy_and_motion": "Se 84%, Ba 16%"}, {"frequency_cm-1": 115, "symmetry": "A1", "area_percent_of_strongest": 46, "kinetic_energy_and_motion": "Se 100%; bends Se₃ groups"}, {"frequency_cm-1": 116, "symmetry": "B1", "area_percent_of_strongest": 5, "kinetic_energy_and_motion": "Se 96%; turns Se₃ groups"}, {"frequency_cm-1": 123, "symmetry": "B2", "area_percent_of_strongest": 2, "kinetic_energy_and_motion": "Se 93%; bends Se₃ groups"}, {"frequency_cm-1": 131, "symmetry": "E", "area_percent_of_strongest": 2, "kinetic_energy_and_motion": "Se 88%; turns Se₃ groups"}, {"frequency_cm-1": 239, "symmetry": "A1", "area_percent_of_strongest": 100, "kinetic_energy_and_motion": "Se 100%; stretches Se–Se symmetrically"}, {"frequency_cm-1": 240, "symmetry": "B2", "area_percent_of_strongest": 32, "kinetic_energy_and_motion": "Se 100%; stretches Se–Se symmetrically"}, {"frequency_cm-1": 253, "symmetry": "E", "area_percent_of_strongest": 9, "kinetic_energy_and_motion": "Se 100%; stretches Se–Se antisymmetrically"}], "optical_modes_by_where_symmetry_allows_them": {"Raman": "3A1 + 2B1", "Raman and infrared": "3B2 + 6E", "neither Raman nor infrared": "A2"}, "mean_electronic_permittivity": 7.25}, "ground_state": {"method": "r²SCAN+rVV10", "program": "dft", "energy_above_hull_meV_per_atom": 0, "magnetic_order": "none"}, "notes_on_the_results": {"notes": ["A spectrum might not resolve the strongest and the line at 239.7 cm⁻¹. As one line, they would have an efficiency of 11662 × 10⁻⁹ per cm and steradian, but only vibrations that symmetry makes equal count as one line here.", "In the vibration at 239 cm⁻¹, with the largest move of an atom taken as 0.1 Å, the first-order changes of length include +0.14 Å for Se–Se (2.38 Å long) and −0.05 to +0.02 Å for Ba–Se (3.35 to 3.72 Å long, and changing most at 3.43).", "For the three strongest lines, the sites with at least 15% of the kinetic energy are: Se2 (58%) and Se1 (42%) in the A1 line at 239 cm⁻¹; Se2 (86%) in the A1 line at 115 cm⁻¹; Se2 (65%) and Se1 (34%) in the B2 line at 240 cm⁻¹. An element's sites are numbered in the structure's order.", "With a least direct gap of only 1.39 eV in r²SCAN+rVV10, the Raman strengths are rough, and in our test a gap of 1.2 eV gave ZnO the wrong strongest line. They grow fast as a gap narrows, so any error in the gap shows in them, and a laser of 2.33 eV that is near the real gap, or above it, gives other strengths, by resonance.", "A separate calculation of its harmonic spectrum, by frozen waves, found no imaginary mode at its own wavevectors.", "The remaining notes are on the crystal's structure and ground state.", "Learned potentials relaxed some other structures of this formula and put them higher, and DFT didn't calculate them, so one may still be lower."]}, "run_times": {"this_property": ["r²SCAN+rVV10 finite-difference Γ-point phonons with their ground state (8 atoms, 90 k-points): 48 s on 16 vCPUs (AMD EPYC).", "r²SCAN DFPT permittivity and Born charges with their ground state (8 atoms, 90 k-points, further k-points of its own for the field's response): 27 s on 16 vCPUs (AMD EPYC).", "r²SCAN DFPT Raman tensors and χ⁽²⁾ with their ground state (8 atoms, 96 k-points, 200-point k-mesh for the density and further k-points of its own for the field's response): 2.0 min on 16 vCPUs (AMD EPYC).", "Together these used 53 vCPU-minutes."]}}